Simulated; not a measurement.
{"material": "amorphous SiO₂/largely crystalline HfO₂ with an oxide layer of 50% P and 50% Tc", "family": "dipole layers between amorphous silica and largely crystalline hafnia", "design": {"dopant": "P", "codopant": "Tc", "share": 50}, "added_cations_1e14_per_cm2": {"P": 3.63, "Tc": 3.63}, "method": "Learned potentials made this structure. NEP89 quenched the two films, and PET-MAD relaxed them, and then, with every mass set to 25 u, melted the middle of the stack at 5000 K, held it at 3200 K for 4.5 ps, cooled it to 1400 K in 9 ps and then to 100 K, and relaxed it. r²SCAN at 500 eV (PAW, Γ point, dipole correction) then relaxed it for up to 12 steps, towards 0.12 eV/Å. Atoms tagged 0 stayed where the potentials put them, and those tagged 2 moved as one body. The undoped stacks' and crystalline oxides' values were calculated beforehand in the DFT code, with the same PAW files. A threshold shift is the vacuum step of a blank, which is the same stack with a layer of HfO₂, less this stack's. In trials with P alone, no chain of bonds joined the silica to the hafnia in 3 of 16 cells. The shift of such a cell is that of two separate faces with the oxide between them, and not of a bonded gate stack. In trials with Tc alone, no chain of bonds joined the silica to the hafnia in 8 of 11 cells. The shift of such a cell is that of two separate faces with the oxide between them, and not of a bonded gate stack.", "check_against_measurements": "This method missed its check: for six elements, differences between mean shifts were 0.32 V off, where 0.25 was allowed and predicting no change gives 0.44. That supports a large change's direction, and not its size. The other quantities are unchecked. No measured shift was compared for P. No measured shift was compared for Tc.", "limits": "There is no silicon channel, gate metal or fixed charge, and the layer was put at the interface by hand. The potentials have no explicit long-range electrostatics. PET-MAD's energies favour large dipoles more than r²SCAN's do, so it probably exaggerates differences between layers. The slab's free faces can set its gap. The melt's height is fixed by an assumed volume for each oxide, which the added thickness mostly repeats.", "note": "This is one small glass. Its step scatters from glass to glass by 0.6 to 1.2 V, depending on the layer, so only the mean of many is a prediction. A state's shares are as the DFT code divides it among the atoms, and another division would give other shares.", "zero_of_the_shifts": "The blank only adds HfO₂ to HfO₂, which should shift nothing, yet its vacuum step lies 0.26 ± 0.05 V from that of the stack with no layer, for an unknown cause. So the zero of these shifts is unsure by about that much, and those from the blank were mostly more negative than the measured ones.", "left_out_of_the_mean_because": "the gap was under 0.2 eV", "r2SCAN": {"vacuum_step_hafnia_less_silica_eV": -0.289, "slab_gap_eV": 0.128, "highest_filled_state_shares": {"O": 0.93, "Si": 0.0, "Hf": 0.07, "Tc": 0.0, "P": 0.0}, "lowest_empty_state_shares": {"O": 0.49, "Si": 0.01, "Hf": 0.0, "Tc": 0.49, "P": 0.0}, "threshold_shift_V": -1.533, "largest_force_left_eV_per_angstrom": 0.692, "dopants": {"P": {"effective_coordination_number": 3.82, "oxygen_bond_angstrom": 1.534, "share_of_its_oxygens_on_Si": 0.07, "share_of_its_oxygens_on_Hf": 0.57}, "Tc": {"effective_coordination_number": 3.81, "oxygen_bond_angstrom": 1.721, "share_of_its_oxygens_on_Si": 0.06, "share_of_its_oxygens_on_Hf": 0.31}}, "Si_O_Si_bridges": 47, "oxygens_on_one_Si": 2, "O_O_bonds": 0}, "structure_from_the_learned_potentials": {"cell_angstrom": [10.5, 10.5, 31.0], "elements": "O O Si O O O O O O Si Si Si Si O O Si O Si O O O Si Si O O Si O O Si O O O O Si O Si Si O O Si O O O O O O O O Si O O O Si O O O O Si Si Si Si O Si Si O O O O O Si O O Hf O O Hf O Hf Hf O O O Hf Hf O O Hf O Hf O Hf O O O Hf O Hf O O O O O Hf O O O O O O O O O O O O O O O O Hf O O Hf Hf O O O Hf O O Hf Hf O O O Hf O O Hf Hf O Hf Hf Hf O O O O O O Tc P O O Tc O Tc Tc P O O O O O O O O O O P P O O O O O", "tags": "11001001010010001110111011101010100111100110100101100101011000010011101021212121212121112222221211111221222211121111211111121122221122221221212211111111111111111111111111111111", "positions_angstrom": [[9.775, 2.186, 12.073], [4.258, 8.677, 9.619], [0.344, 5.976, 6.001], [9.718, 9.804, 5.189], [2.979, 2.197, 8.538], [4.152, 6.838, 7.687], [7.251, 0.693, 5.073], [8.718, 4.457, 11.243], [0.529, 8.757, 7.308], [6.786, 9.609, 11.133], [0.458, 9.596, 8.68], [3.5, 6.407, 6.26], [4.637, 5.166, 11.272], [6.832, 5.11, 6.551], [0.654, 3.058, 7.732], [5.507, 4.121, 6.419], [6.906, 10.139, 9.585], [9.373, 8.405, 10.96], [7.81, 5.508, 8.939], [6.113, 8.684, 7.693], [1.029, 2.393, 10.214], [4.314, 2.949, 9.107], [7.802, 5.619, 10.554], [4.323, 5.068, 5.804], [0.311, 8.414, 11.725], [1.579, 9.384, 11.372], [4.082, 4.562, 12.693], [5.189, 3.599, 7.927], [1.367, 2.019, 8.699], [5.562, 2.706, 5.547], [6.259, 5.401, 11.096], [8.28, 10.356, 7.277], [6.046, 0.264, 11.955], [6.818, 10.139, 7.96], [4.544, 0.043, 5.157], [0.853, 1.937, 11.737], [3.382, 3.154, 13.084], [5.828, 8.339, 11.506], [9.648, 9.039, 9.472], [5.759, 1.071, 5.71], [3.595, 9.379, 7.308], [3.908, 6.586, 11.174], [5.158, 1.86, 9.962], [9.48, 6.137, 6.93], [1.855, 2.884, 12.594], [8.721, 3.647, 7.281], [3.735, 7.748, 5.298], [1.672, 9.384, 9.743], [0.486, 8.895, 5.674], [8.347, 0.489, 13.994], [8.597, 6.987, 10.87], [1.92, 6.02, 6.478], [4.563, 8.34, 8.112], [7.026, 2.572, 11.619], [1.916, 9.595, 5.229], [4.021, 4.175, 10.138], [0.292, 7.362, 5.104], [4.256, 8.145, 11.127], [5.642, 1.731, 11.498], [8.717, 0.44, 5.805], [3.476, 9.358, 5.679], [0.119, 4.393, 5.522], [10.071, 3.192, 6.516], [8.463, 3.131, 12.09], [9.642, 1.796, 5.804], [0.574, 0.648, 8.304], [3.047, 8.918, 11.902], [1.242, 0.38, 11.931], [4.388, 2.069, 12.454], [8.234, 5.179, 7.418], [8.286, 9.377, 11.664], [5.866, 0.78, 7.307], [6.679, 5.892, 24.4], [2.531, 2.509, 22.092], [4.931, 7.006, 24.109], [10.186, 0.158, 19.821], [6.678, 4.519, 25.872], [4.069, 3.926, 21.895], [1.432, 3.229, 25.5], [6.731, 8.915, 21.482], [3.181, 4.52, 25.871], [6.837, 1.16, 22.256], [8.431, 8.479, 25.496], [10.315, 5.517, 20.193], [1.433, 9.734, 23.913], [9.921, 9.329, 21.604], [6.947, 0.185, 20.482], [10.301, 2.297, 22.488], [3.179, 5.892, 24.397], [3.18, 9.769, 25.872], [10.18, 0.646, 24.396], [10.18, 4.522, 25.873], [3.181, 2.079, 25.927], [6.681, 7.328, 25.925], [1.208, 8.2, 21.746], [1.432, 4.483, 23.916], [6.798, 5.452, 20.655], [10.139, 6.685, 22.191], [3.117, 8.627, 21.852], [0.88, 4.119, 21.253], [6.625, 1.909, 18.981], [8.429, 4.484, 23.917], [8.431, 3.228, 25.5], [3.316, 0.722, 15.795], [10.181, 2.08, 25.924], [3.18, 7.328, 25.922], [4.931, 1.757, 24.109], [10.181, 7.331, 25.924], [3.807, 4.046, 19.955], [1.186, 9.278, 19.837], [7.024, 4.74, 18.637], [8.429, 9.733, 23.912], [8.197, 3.283, 13.742], [8.398, 9.677, 19.286], [2.736, 6.277, 17.741], [3.241, 3.063, 14.715], [8.43, 7.008, 24.108], [0.948, 1.662, 20.416], [5.0, 5.504, 17.521], [8.404, 7.83, 18.205], [5.312, 6.649, 20.118], [3.331, 5.601, 22.337], [1.588, 7.754, 18.51], [6.68, 0.643, 24.399], [5.124, 10.24, 19.989], [8.718, 1.425, 20.589], [10.18, 9.772, 25.866], [1.432, 8.479, 25.496], [4.93, 9.73, 23.915], [1.432, 1.76, 24.109], [8.4, 7.906, 22.074], [8.209, 2.74, 22.031], [4.931, 4.481, 23.914], [6.681, 2.078, 25.925], [6.681, 9.77, 25.871], [4.931, 8.476, 25.498], [6.075, 1.647, 14.627], [8.43, 1.759, 24.108], [3.18, 0.643, 24.4], [2.715, 4.404, 18.407], [1.43, 7.008, 24.107], [4.726, 8.475, 20.766], [10.18, 5.894, 24.4], [4.931, 3.228, 25.498], [6.299, 7.92, 17.985], [8.679, 4.337, 20.84], [8.171, 6.556, 16.608], [7.092, 8.126, 14.422], [4.375, 7.705, 16.127], [6.209, 3.754, 21.59], [7.453, 3.148, 18.104], [0.091, 1.131, 16.366], [10.197, 6.966, 18.534], [0.253, 10.409, 15.414], [7.722, 1.834, 14.744], [9.245, 1.787, 16.048], [4.713, 7.175, 17.66], [7.59, 6.581, 14.879], [10.424, 8.858, 15.859], [3.14, 2.913, 17.138], [6.225, 5.581, 14.84], [1.171, 2.154, 15.863], [6.961, 6.379, 22.376], [10.131, 8.043, 14.689], [7.095, 3.002, 16.422], [8.32, 6.928, 20.191], [1.17, 8.54, 16.71], [9.247, 9.073, 16.85], [1.478, 6.769, 20.379], [2.836, 2.092, 15.884], [1.053, 2.657, 21.588], [3.699, 8.243, 18.846], [0.208, 0.776, 17.828], [0.835, 4.513, 18.762], [9.096, 2.999, 18.314], [8.658, 5.932, 13.745]]}, "structure_after_r2SCAN": {"cell_angstrom": [10.5, 10.5, 31.0], "elements": "O O Si O O O O O O Si Si Si Si O O Si O Si O O O Si Si O O Si O O Si O O O O Si O Si Si O O Si O O O O O O O O Si O O O Si O O O O Si Si Si Si O Si Si O O O O O Si O O Hf O O Hf O Hf Hf O O O Hf Hf O O Hf O Hf O Hf O O O Hf O Hf O O O O O Hf O O O O O O O O O O O O O O O O Hf O O Hf Hf O O O Hf O O Hf Hf O O O Hf O O Hf Hf O Hf Hf Hf O O O O O O Tc P O O Tc O Tc Tc P O O O O O O O O O O P P O O O O O", "tags": "11001001010010001110111011101010100111100110100101100101011000010011101021212121212121112222221211111221222211121111211111121122221122221221212211111111111111111111111111111111", "positions_angstrom": [[9.9, 2.415, 12.175], [4.273, 8.769, 9.602], [0.344, 5.976, 6.001], [9.718, 9.804, 5.189], [2.993, 2.19, 8.572], [4.152, 6.838, 7.687], [7.251, 0.693, 5.073], [8.663, 4.633, 11.391], [0.529, 8.757, 7.308], [6.761, 9.691, 11.138], [0.458, 9.596, 8.68], [3.5, 6.407, 6.26], [4.561, 5.291, 11.113], [6.832, 5.11, 6.551], [0.654, 3.058, 7.732], [5.507, 4.121, 6.419], [6.885, 10.188, 9.58], [9.324, 8.49, 10.96], [7.866, 5.494, 8.949], [6.113, 8.684, 7.693], [1.045, 2.416, 10.232], [4.278, 3.038, 9.129], [7.758, 5.701, 10.545], [4.323, 5.068, 5.804], [0.255, 8.44, 11.739], [1.529, 9.416, 11.406], [4.089, 4.67, 12.525], [5.189, 3.599, 7.927], [1.369, 2.023, 8.713], [5.562, 2.706, 5.547], [6.187, 5.476, 10.956], [8.28, 10.356, 7.277], [6.025, 0.35, 11.947], [6.818, 10.139, 7.96], [4.544, 0.043, 5.157], [0.934, 1.998, 11.776], [3.501, 3.312, 13.156], [5.794, 8.432, 11.534], [9.621, 9.095, 9.468], [5.759, 1.071, 5.71], [3.595, 9.379, 7.308], [3.844, 6.71, 11.078], [5.114, 2.126, 10.18], [9.48, 6.137, 6.93], [2.04, 2.828, 12.628], [8.721, 3.647, 7.281], [3.735, 7.748, 5.298], [1.643, 9.381, 9.772], [0.486, 8.895, 5.674], [9.21, 1.022, 14.36], [8.496, 7.1, 10.854], [1.92, 6.02, 6.478], [4.563, 8.34, 8.112], [7.166, 2.591, 11.766], [1.916, 9.595, 5.229], [3.876, 4.363, 9.971], [0.292, 7.362, 5.104], [4.228, 8.257, 11.12], [5.714, 1.87, 11.663], [8.717, 0.44, 5.805], [3.476, 9.358, 5.679], [0.119, 4.393, 5.522], [10.071, 3.192, 6.516], [8.54, 3.275, 12.216], [9.642, 1.796, 5.804], [0.574, 0.648, 8.304], [3.024, 9.013, 11.91], [1.167, 0.412, 11.94], [4.657, 2.229, 12.835], [8.234, 5.179, 7.418], [8.264, 9.483, 11.681], [5.866, 0.78, 7.307], [7.478, 6.721, 24.706], [3.323, 3.355, 22.4], [5.73, 7.834, 24.416], [10.987, 0.981, 20.291], [7.477, 5.348, 26.179], [4.869, 4.749, 22.191], [2.231, 4.057, 25.807], [7.585, 9.749, 21.741], [3.98, 5.348, 26.177], [7.653, 2.005, 22.564], [9.23, 9.307, 25.802], [11.138, 6.412, 20.522], [2.232, 10.562, 24.22], [10.715, 10.19, 21.99], [7.747, 1.036, 20.804], [11.102, 3.159, 22.782], [3.978, 6.721, 24.704], [3.979, 10.598, 26.178], [10.98, 1.474, 24.702], [10.979, 5.35, 26.179], [3.98, 2.907, 26.233], [7.48, 8.157, 26.231], [2.048, 9.053, 22.166], [2.231, 5.312, 24.223], [7.611, 6.289, 20.918], [10.934, 7.529, 22.521], [3.956, 9.441, 22.275], [1.692, 4.999, 21.568], [7.572, 2.433, 18.982], [9.228, 5.312, 24.224], [9.23, 4.057, 25.806], [3.843, 1.663, 16.353], [10.98, 2.909, 26.231], [3.979, 8.157, 26.229], [5.73, 2.586, 24.416], [10.98, 8.16, 26.23], [4.638, 4.816, 20.233], [2.063, 10.18, 20.304], [7.624, 5.244, 18.984], [9.228, 10.562, 24.218], [8.324, 3.5, 13.874], [9.284, 10.507, 19.592], [3.679, 7.209, 18.267], [3.37, 3.617, 14.747], [9.229, 7.837, 24.415], [1.741, 2.56, 20.703], [5.937, 6.505, 17.78], [9.264, 8.708, 18.526], [6.138, 7.531, 20.372], [4.148, 6.42, 22.628], [2.488, 8.707, 18.96], [7.479, 1.471, 24.706], [5.869, 11.196, 20.508], [9.487, 2.317, 20.874], [10.979, 10.6, 26.172], [2.231, 9.307, 25.803], [5.729, 10.559, 24.222], [2.231, 2.589, 24.416], [9.202, 8.711, 22.403], [9.003, 3.618, 22.35], [5.73, 5.31, 24.221], [7.48, 2.907, 26.232], [7.48, 10.598, 26.178], [5.73, 9.305, 25.805], [6.966, 1.598, 15.541], [9.229, 2.588, 24.415], [3.979, 1.472, 24.707], [3.511, 5.318, 18.732], [2.229, 7.837, 24.414], [5.533, 9.356, 21.14], [10.979, 6.722, 24.707], [5.73, 4.056, 25.804], [7.173, 8.932, 18.377], [9.486, 5.202, 21.131], [8.859, 7.189, 17.128], [8.265, 8.635, 14.747], [5.184, 8.764, 16.599], [7.032, 4.598, 21.892], [8.267, 3.835, 18.262], [0.784, 1.77, 16.797], [11.083, 7.901, 18.911], [1.105, 11.184, 15.758], [8.45, 2.241, 15.198], [9.82, 2.239, 16.542], [5.593, 8.132, 18.079], [8.46, 7.083, 15.356], [11.424, 9.557, 16.116], [3.726, 4.117, 17.118], [6.999, 6.264, 15.16], [1.636, 2.999, 16.386], [7.752, 7.203, 22.657], [11.407, 8.809, 14.866], [7.943, 3.835, 16.538], [9.14, 7.731, 20.475], [2.09, 9.361, 17.092], [10.12, 9.651, 16.956], [2.312, 7.65, 20.764], [3.291, 3.0, 16.181], [1.853, 3.535, 21.89], [4.544, 9.247, 19.269], [0.93, 1.394, 18.231], [1.642, 5.424, 19.067], [9.915, 3.888, 18.529], [9.628, 6.232, 14.495]]}, "run_times": ["melt and quench of 2 cells with the learned potential PET-MAD, 64 runs (176 atoms): 3,109 to 8,227 s each on 4 vCPUs (AMD EPYC, Intel Xeon).", "r²SCAN relaxation, 126 runs (176 atoms): 161 to 2,006 s each on 16 vCPUs (AMD EPYC, Intel Xeon).", "HSE06 single point, 3 runs (176 atoms): 823 to 1,023 s each on 16 vCPUs (AMD EPYC)."]}